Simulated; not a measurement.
{"formula": "Ba2Ca(BO3)2", "space_group": "R-3m", "property": "refractive index and optical absorption", "method": {"name": "r²SCAN by independent particles, moved to HSE06's gap, without excitons, local fields, phonons or spin–orbit coupling", "program": "dft", "known_error": "In our tests on 54 crystals with direct gaps over 1.2 eV, it missed the refractive index measured below the gap by 3% on average, while Abbe numbers were about a quarter too high, and absorption near the edge was often only half the measured."}, "notes": ["The onsets share the error of HSE06's gap. In our tests on 19 crystals other than halides to which it gave over 6 eV, HSE06 missed the measured gap, mostly an edge of absorption, by 0.65 eV on average, and was usually too narrow.", "The remaining notes are on the crystal's structure and ground state.", "The gap in r²SCAN is typically 20 to 30% too narrow, by our tests."], "caution": "The crystal's structure or ground state is in some doubt; see the notes after the results.", "structure": {"cell": {"a": 5.496, "c": 17.451}, "sites": [["Ba", "6c", 0, 0, 0.2198], ["Ca", "3a", 0, 0, 0], ["B", "6c", 0, 0, 0.4175], ["O", "18h", 0.1454, 0.8546, 0.5832]], "relaxed_in": "r²SCAN", "starting_structure": "a calculated one from the Open Quantum Materials Database"}, "values": {"refractive_index_at_long_wavelengths": 1.77, "electronic_permittivity": 3.15, "refractive_index_at_589_nm": 1.79, "refractive_index_at_589_nm_by_polarisation": {"across c": 1.82, "along c": 1.73}, "birefringence_at_long_wavelengths": 0.085, "birefringence_at_589_nm": 0.089, "abbe_number": 54, "onset_of_direct_absorption_at_1_per_μm_eV": 6.74, "onset_above_band_gap_eV": 0.73, "onset_of_direct_absorption_at_10_per_μm_eV": 7.15, "direct_absorption_at_589_nm_per_μm": 0, "efficiency_of_an_ideal_solar_cell_0.5_μm_thick_by_direct_absorption_percent": 0.0}, "ground_state": {"method": "r²SCAN", "program": "dft", "energy_above_hull_meV_per_atom": 5, "magnetic_order": "none"}, "notes_on_the_results": {"notes": ["Every transition is moved up by 0.99 eV, which makes the least direct gap 6.01 eV, as in HSE06. That is also its band gap.", "The transition across r²SCAN's least direct gap, at Γ, is forbidden or nearly so: its Kane energy 2|p|²/m is under 0.01 eV. The first transition at that point whose mean Kane energy is 1 eV or more lies 0.76 eV higher.", "Direct absorption that is under 1 per μm, but can still matter in a thick piece, begins at the least direct gap of 6.01 eV.", "Some polarisation reaches 1 per μm at 6.69 eV, and at 6.94 eV all of them do, a spread of 0.25 eV. By axis, it is first reached at 6.69 eV across c and 6.94 eV along c.", "Up to 13 eV, the mean ε₂, smoothed, has peaks of 4.6 at 9.8 eV and 3.2 at 11.6 eV.", "The remaining notes are on the crystal's structure and ground state.", "The crystal lies 5 meV per atom above another structure of this formula, a measured one (COD 1510656) in space group C2/m."]}, "run_times": {"this_property": ["HSE06 single point with band energies (11 atoms, 50 k-points, bands at 1 k-point): 15 s on 16 vCPUs (AMD EPYC).", "r²SCAN single point with independent-particle optics, 2 runs (11 atoms, 100 k-points): 7 s (1 k-point for the optics, 37 empty bands) and 4.9 min (49 empty bands) on 4 vCPUs (AMD EPYC).", "Together these used 24 vCPU-minutes."]}}